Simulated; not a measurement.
{"property": "core-level binding energies and their shifts (XPS)", "surface": "bare β-Si₃N₄(0001)", "species": "SiH3(NiPr2) ((diisopropylamino)silane), after a reaction on the surface. It is split into C6H14NSi (bonded to the surface's N and Si), H (bonded to the surface's Si) and 2 × H (bonded to the surface's N). Within the adsorbate 1 Si–H and 2 C–H bonds opened.", "structure_from": "r²SCAN+rVV10 in our DFT code relaxed it, after a search with a learned potential. That search was for the whole adsorbate and met this product on the way, so other products may lie lower, and the barrier to it wasn't calculated. In that functional it lies at -7.48 eV from the clean slab and the free adsorbate.", "series": ["Core levels of the products of the adsorption of the monoaminosilanes on bare β-Si₃N₄(0001), changing the amino group", "Core levels of the products of the adsorption of SiH3(NiPr2) on β-Si₃N₄(0001), changing how the surface is ended"], "slab": "The slab was cut from the bulk crystal, with five atomic planes. Its lowest layers are held at the bulk's places, and their cut bonds are capped with H. Its top was annealed with the learned potential PET-MAD-S 1.6, and r²SCAN+rVV10 then chose among several forms. Here its cell has 46 Si, 61 N, 35 H and 6 C in all, on 1.50 nm², which makes 0.67 of the added species per nm². This is the cleaved face, whose threefold Si and twofold N atoms have states in the gap. The crystal's own narrow channels run straight through the slab, to its held back. The clean face is metastable, as a rearranged form of a slab of 123 atoms lies about 1.5 eV lower in r²SCAN+rVV10.", "definition": "A binding energy is the energy that takes one electron out of that atom's core shell, with the other electrons relaxed and the nuclei held, as in the main line of an X-ray photoelectron spectrum (XPS). It counts from the clean face's vacuum level, with the substrate's own lines held where they are on the clean face, as spectra are aligned in practice. A measured spectrum counts from the sample's Fermi level, and so lies several eV lower, so it's the distances between the lines here, the substrate's included, that compare with one. A shift is this line less the other, so that a positive one is a higher binding energy. Its initial-state part is the change in the depth of the shell's Kohn–Sham level without a hole, and its final-state part is the rest, which is negative where the hole is better screened. Satellites, multiplets and vibrations are left out.", "method": "Plane-wave PAW DFT in VASP 6.6.1, in r²SCAN, HSE06 and PBEsol, all on that one structure, with a cutoff of 450 eV, real-space projectors, Gaussian smearing of 0.05 eV, the Γ point, and the Coulomb kernel cut off across the vacuum. The PAW files are Si_GW, N_GW, H and C. Each energy is the difference of two self-consistent total energies, with and without the hole (ΔSCF). The hole is spherical and has no spin, and the rest of the core is frozen. The runs have no spin. The electron leaves the slab. Our own classical correction turns the thin slab, with a hole in every cell, into a thick solid with one hole. It treats the hole as a charge in a layered dielectric (after Komsa and Pasquarello, Phys. Rev. Lett. 110, 095505, 2013), whose permittivity is the slab's own answer to a field in r²SCAN. With a hole the bands' fillings are held, with few or no empty bands, so VASP's warnings of too few bands and of their order are expected. The energy is minimised until a step gains under 3 meV, or for at most 16 steps (twice, if those still gain over 30), in PBEsol from the ground state's orbitals, and then in each other functional from the last one's. That aims at the state which grows out of the ground state, though where the hole pulls an empty level down, electrons can drift into it. Charges are Bader's, from critic2, and count the hole's own. They're only a rough guide to a shift, since a hole makes its atom's basin swell, and the border between two atoms of one element moves easily. So a species' gain of Bader electrons overstates what the hole draws from the slab, most of all where its atom is bonded to the surface. A bond here is a distance within about 0.4 Å of the sum of two covalent radii. For H that is 0.3 Å, so a line's fragment may be named without an H that bridges to the surface.", "scale": "The calculation gives only differences, so each functional is made to match one measured line of each element, which no shift depends on: Si 2p3/2 at 107.1 eV in SiH4 gas (our estimate from the 107.3 eV that Ozaki et al., 2016 give for Si 2p, which we take for the doublet's centre); C 1s at 290.84 eV in CH4 gas (as given by Wang and Chong, 2025); N 1s at 405.52 eV in NH3 gas (as given by Jana and Herbert, 2023).", "known_errors": "Our lab check was on OH, water and small molecules on oxides, half of them on TiO₂. r²SCAN missed 14 measured shifts between two lines of one element in one sample by 0.30 eV on average, or 11% of their mean size (HSE06 by 0.31 eV and PBEsol by 0.29 eV), and by 1.1 at most, and had the right sign in 14 of the 14 of 0.2 eV or more. It missed 4 distances between lines of unlike elements by 0.34 eV on average, or 0.16% (HSE06 by 0.26 eV and PBEsol by 0.53 eV), and by 0.5 at most. That met our own marks. It had no case like this one, with such a species on this sort of substrate, so these values' errors may be larger. On the molecules by which we chose the PAW files, r²SCAN's shifts differed on average from those of all-electron PySCF, whose whole core relaxes, by 0.18 eV for Si (7%; 6 molecules; 0.11 eV in the final-state part alone), 0.05 eV for C (1%; 10 molecules; 0.03 eV in the final-state part alone) and 0.04 eV for N (1%; 8 molecules; 0.02 eV in the final-state part alone). In tests on a few insulators and semiconductors, a line moved by 0.03 eV on average and 0.16 at most with the holes twice as far apart, at the same coverage (21 holes, in PBEsol); by 0.03 eV on average and 0.10 at most with a thicker slab (9 holes, in PBEsol); by 0.01 eV on average and 0.08 at most with a finer k-mesh (15 holes, in PBEsol); by 0.03 eV on average and 0.13 at most with a cutoff of 600 eV and exact projectors (9 holes, in r²SCAN). Between our thin slabs of one compound, the distance of the substrate's own lines from each other varies by up to about 0.4 eV (0.7 in SrTiO₃). No shift of a surface species from a free molecule was checked against measurements, and such a one also has the error of the face's vacuum level. The lines are for this coverage, and include the field of the species in the other cells. In three PBEsol tests outside metals, a quarter of the coverage moved a line by 0.14 to 0.37 eV, or 14 to 27% of the species' change to the vacuum level. A line also depends on its structure: bonds 0.02 Å shorter moved one molecule's Hf 4f by 0.22 eV.", "substrate": {"about": "Its own lines are of a hole on one atom near the clean slab's middle, which is only 3 Å under its outermost atoms, moved by their initial-state shifts to the mean of that element's atoms there.", "binding_energy_eV": {"Si 2p3/2": {"r²SCAN": 106.81, "HSE06": 106.81, "PBEsol": 106.73}, "N 1s": {"r²SCAN": 402.64, "HSE06": 402.66, "PBEsol": 402.81}}, "standard_deviation_of_those_atoms'_levels_in_r²SCAN_eV": {"Si": 0.15, "N": 0.25}, "electronic_permittivity_in_the_slab's_middle_in_r²SCAN": 4.2, "change_of_the_vacuum_level_from_the_clean_face's_in_r²SCAN_eV": -0.65}, "lines": [{"line": "Si 2p3/2", "atom": "Si1", "which_is": "Si in C6H14NSi, bonded to 2 H and N, and to N of the surface", "atoms_like_it_with_itself": 1, "bond_lengths_ang": {"H": [1.47, 1.49], "N": [1.74], "surface N": [1.78]}, "height_over_the_clean_face's_outermost_heavy_atom_ang": 1.6, "binding_energy_eV": {"r²SCAN": 106.49, "HSE06": 106.52, "PBEsol": 106.43}, "shifts": [{"from": "the substrate's own line", "eV": {"r²SCAN": -0.32, "HSE06": -0.29, "PBEsol": -0.29}, "initial-state_part_in_r²SCAN_eV": -0.59, "final-state_part_in_r²SCAN_eV": 0.27}, {"from": "free SiH3(NiPr2)'s Si bonded to 3 H and N", "eV": {"r²SCAN": 0.08, "HSE06": 0.08, "PBEsol": 0.05}, "initial-state_part_in_r²SCAN_eV": 1.35, "final-state_part_in_r²SCAN_eV": -1.27}], "in_r²SCAN": {"bader_charge_without_and_with_the_hole_e": [2.85, 2.35], "species'_gain_of_bader_electrons_with_the_hole": 0.38, "correction_for_the_hole's_images_already_included_eV": 2.16}}, {"line": "C 1s", "atom": "C2", "which_is": "C in C6H14NSi, bonded to 2 H and C, and to Si of the surface", "atoms_like_it_with_itself": 1, "bond_lengths_ang": {"H": [1.09, 1.09], "C": [1.54], "surface Si": [1.89]}, "height_over_the_clean_face's_outermost_heavy_atom_ang": 1.4, "binding_energy_eV": {"r²SCAN": 289.29, "HSE06": 289.33, "PBEsol": 289.44}, "shifts": [{"from": "free SiH3(NiPr2)'s C bonded to 3 H and C", "eV": {"r²SCAN": -1.01, "HSE06": -0.98, "PBEsol": -0.9}, "initial-state_part_in_r²SCAN_eV": 0.71, "final-state_part_in_r²SCAN_eV": -1.72}], "in_r²SCAN": {"bader_charge_without_and_with_the_hole_e": [-0.72, -1.4], "species'_gain_of_bader_electrons_with_the_hole": 0.25, "correction_for_the_hole's_images_already_included_eV": 2.14}}, {"line": "C 1s", "atom": "C3", "which_is": "C in C6H14NSi, bonded to 2 H and C, and to Si of the surface", "atoms_like_it_with_itself": 1, "bond_lengths_ang": {"H": [1.1, 1.1], "C": [1.58], "surface Si": [1.88]}, "height_over_the_clean_face's_outermost_heavy_atom_ang": 1.5, "binding_energy_eV": {"r²SCAN": 289.67, "HSE06": 289.72, "PBEsol": 289.81}, "shifts": [{"from": "free SiH3(NiPr2)'s C bonded to 3 H and C", "eV": {"r²SCAN": -0.63, "HSE06": -0.59, "PBEsol": -0.53}, "initial-state_part_in_r²SCAN_eV": 1.08, "final-state_part_in_r²SCAN_eV": -1.71}], "in_r²SCAN": {"bader_charge_without_and_with_the_hole_e": [-0.69, -1.36], "species'_gain_of_bader_electrons_with_the_hole": 0.25, "correction_for_the_hole's_images_already_included_eV": 2.16}}, {"line": "N 1s", "atom": "N4", "which_is": "N in C6H14NSi, bonded to 2 C and Si", "atoms_like_it_with_itself": 1, "bond_lengths_ang": {"C": [1.47, 1.47], "Si": [1.74]}, "height_over_the_clean_face's_outermost_heavy_atom_ang": 2.0, "binding_energy_eV": {"r²SCAN": 403.42, "HSE06": 403.45, "PBEsol": 403.61}, "shifts": [{"from": "the substrate's own line", "eV": {"r²SCAN": 0.78, "HSE06": 0.8, "PBEsol": 0.8}, "initial-state_part_in_r²SCAN_eV": 0.39, "final-state_part_in_r²SCAN_eV": 0.39}, {"from": "free SiH3(NiPr2)'s N bonded to 2 C and Si", "eV": {"r²SCAN": -0.21, "HSE06": -0.21, "PBEsol": -0.2}, "initial-state_part_in_r²SCAN_eV": 0.95, "final-state_part_in_r²SCAN_eV": -1.16}], "in_r²SCAN": {"bader_charge_without_and_with_the_hole_e": [-1.54, -1.33], "species'_gain_of_bader_electrons_with_the_hole": 0.19, "correction_for_the_hole's_images_already_included_eV": 2.24}}, {"line": "C 1s", "atom": "C5", "which_is": "C in C6H14NSi, bonded to H, N and 2 C", "atoms_like_it_with_itself": 2, "bond_lengths_ang": {"H": [1.09], "N": [1.47], "C": [1.53, 1.54]}, "height_over_the_clean_face's_outermost_heavy_atom_ang": 2.3, "binding_energy_eV": {"r²SCAN": 291.07, "HSE06": 291.11, "PBEsol": 291.17}, "shifts": [{"from": "free SiH3(NiPr2)'s C bonded to H, N and 2 C", "eV": {"r²SCAN": -0.29, "HSE06": -0.29, "PBEsol": -0.26}, "initial-state_part_in_r²SCAN_eV": 0.9, "final-state_part_in_r²SCAN_eV": -1.19}], "in_r²SCAN": {"bader_charge_without_and_with_the_hole_e": [0.41, -0.7], "species'_gain_of_bader_electrons_with_the_hole": 0.19, "range_of_the_like_atoms'_initial-state_shifts_from_this_one_eV": [0.0, 0.17], "correction_for_the_hole's_images_already_included_eV": 2.27}}, {"line": "C 1s", "atom": "C6", "which_is": "C in C6H14NSi, bonded to 3 H and C", "atoms_like_it_with_itself": 2, "bond_lengths_ang": {"H": [1.09, 1.09, 1.09], "C": [1.53]}, "height_over_the_clean_face's_outermost_heavy_atom_ang": 3.8, "binding_energy_eV": {"r²SCAN": 290.02, "HSE06": 290.03, "PBEsol": 290.08}, "shifts": [{"from": "free SiH3(NiPr2)'s C bonded to 3 H and C", "eV": {"r²SCAN": -0.28, "HSE06": -0.28, "PBEsol": -0.25}, "initial-state_part_in_r²SCAN_eV": 0.67, "final-state_part_in_r²SCAN_eV": -0.95}], "in_r²SCAN": {"bader_charge_without_and_with_the_hole_e": [-0.03, -1.09], "species'_gain_of_bader_electrons_with_the_hole": 0.17, "range_of_the_like_atoms'_initial-state_shifts_from_this_one_eV": [0.0, 0.13], "correction_for_the_hole's_images_already_included_eV": 2.45}}, {"line": "Si 2p3/2", "atom": "Si7", "which_is": "surface Si bonded to 3 N, and to C of the species", "atoms_like_it_with_itself": 2, "bond_lengths_ang": {"N": [1.74, 1.74, 1.8], "species C": [1.89]}, "height_over_the_clean_face's_outermost_heavy_atom_ang": -0.2, "binding_energy_eV": {"r²SCAN": 106.95, "HSE06": 106.97, "PBEsol": 106.89}, "shifts": [{"from": "the substrate's own line", "eV": {"r²SCAN": 0.14, "HSE06": 0.16, "PBEsol": 0.16}, "initial-state_part_in_r²SCAN_eV": 0.15, "final-state_part_in_r²SCAN_eV": -0.01}], "in_r²SCAN": {"bader_charge_without_and_with_the_hole_e": [2.97, 2.55], "correction_for_the_hole's_images_already_included_eV": 1.99}}, {"line": "N 1s", "atom": "N8", "which_is": "surface N bonded to 2 Si, and to Si of the species", "atoms_like_it_with_itself": 1, "bond_lengths_ang": {"Si": [1.74, 1.75], "species Si": [1.78]}, "height_over_the_clean_face's_outermost_heavy_atom_ang": -0.2, "binding_energy_eV": {"r²SCAN": 402.79, "HSE06": 402.82, "PBEsol": 402.93}, "shifts": [{"from": "the substrate's own line", "eV": {"r²SCAN": 0.15, "HSE06": 0.16, "PBEsol": 0.12}, "initial-state_part_in_r²SCAN_eV": 0.15, "final-state_part_in_r²SCAN_eV": 0.0}], "in_r²SCAN": {"bader_charge_without_and_with_the_hole_e": [-2.31, -1.73], "correction_for_the_hole's_images_already_included_eV": 2.0}}, {"line": "Si 2p3/2", "atom": "Si9", "which_is": "surface Si bonded to H and 3 N", "atoms_like_it_with_itself": 1, "bond_lengths_ang": {"H": [1.45], "N": [1.7, 1.72, 1.78]}, "height_over_the_clean_face's_outermost_heavy_atom_ang": -0.3, "binding_energy_eV": {"r²SCAN": 106.88, "HSE06": 106.91, "PBEsol": 106.79}, "shifts": [{"from": "the substrate's own line", "eV": {"r²SCAN": 0.07, "HSE06": 0.1, "PBEsol": 0.07}, "initial-state_part_in_r²SCAN_eV": -0.01, "final-state_part_in_r²SCAN_eV": 0.08}], "in_r²SCAN": {"bader_charge_without_and_with_the_hole_e": [2.98, 2.74], "correction_for_the_hole's_images_already_included_eV": 1.95}}, {"line": "N 1s", "atom": "N10", "which_is": "surface N bonded to H and 2 Si", "atoms_like_it_with_itself": 2, "bond_lengths_ang": {"H": [1.01], "Si": [1.7, 1.71]}, "height_over_the_clean_face's_outermost_heavy_atom_ang": -0.3, "binding_energy_eV": {"r²SCAN": 403.17, "HSE06": 403.16, "PBEsol": 403.28}, "shifts": [{"from": "the substrate's own line", "eV": {"r²SCAN": 0.53, "HSE06": 0.5, "PBEsol": 0.47}, "initial-state_part_in_r²SCAN_eV": 0.07, "final-state_part_in_r²SCAN_eV": 0.46}], "in_r²SCAN": {"bader_charge_without_and_with_the_hole_e": [-1.95, -1.57], "range_of_the_like_atoms'_initial-state_shifts_from_this_one_eV": [0.0, 0.17], "correction_for_the_hole's_images_already_included_eV": 1.95}}], "agreement_of_the_functionals": {"shifts_whose_sign_they_agree_on": 10, "shifts_whose_sign_they_disagree_on": 0, "other_shifts_within_0.1_eV_of_zero_in_one_or_more": 2, "their_mean_span": "0.04 eV, or 11% of the shifts' mean size"}, "clean_face's_top_atoms'_binding_energies_in_r²SCAN_eV": ["N bonded to 3 Si, 0.0 Å deep: 404.16", "Si bonded to 3 N, 0.5 Å deep: 107.24", "N bonded to 2 Si, 0.2 Å deep: 401.74", "Si bonded to 4 N, 1.6 Å deep: 106.64", "N bonded to 3 Si, 1.7 Å deep: 402.12", "N bonded to 3 Si, 1.7 Å deep: 402.98"], "structure": {"about": "In Å, with z along the outward normal. The atoms with lines are numbered, and the rest of the species and the slab's nearest atoms follow.", "cell_ang": [[13.158, 0.0, 0.0], [-6.579, 11.395, 0.0], [0.0, 0.0, 22.0]], "atoms": ["Si1 0.00 0.00 0.00", "C2 2.84 -0.55 -0.19", "C3 0.70 -4.11 -0.03", "N4 0.65 -1.55 0.46", "C5 2.09 -1.48 0.78", "C6 2.40 -1.07 2.22", "Si7 2.06 0.19 -1.75", "N8 0.33 0.31 -1.72", "Si9 -2.25 -1.79 -1.82", "N10 2.69 -3.01 -1.90", "H 0.90 0.97 0.67", "H -1.34 0.37 0.48", "C -0.18 -3.22 2.14", "C 0.02 -2.86 0.66", "H 0.77 -3.46 2.62", "H -0.64 -2.39 2.67", "H -0.82 -4.10 2.23", "H -0.98 -2.77 0.24", "H 1.51 -4.45 0.63", "H -0.03 -4.93 0.03", "H 2.47 -2.50 0.64", "H 3.13 0.36 0.36", "H 3.80 -0.97 -0.48", "H 1.94 -1.75 2.94", "H 3.48 -1.07 2.38", "H 2.03 -0.07 2.41", "H 3.31 -2.84 -1.12", "H -1.82 -1.08 -0.63", "Si 1.56 -4.26 -1.70", "N -1.62 -3.36 -1.90", "Si 3.18 -2.14 -3.28", "N -1.72 -0.97 -3.25", "N 2.49 -0.54 -3.27", "Si -0.67 0.43 -3.16", "N -4.00 -1.98 -1.59", "N 2.71 1.87 -1.64", "H -1.87 -4.01 -1.17", "N 5.19 0.49 -1.81", "N 0.69 -4.32 -3.22", "N 2.64 -5.74 -1.56", "N 4.88 -1.95 -3.22", "N 2.64 -2.95 -4.72", "Si -4.77 -0.51 -2.03", "Si 4.37 1.85 -2.05", "N 0.22 -7.16 -1.79", "Si -2.18 -1.76 -4.72", "N -1.69 1.82 -3.17", "N 0.25 0.40 -4.68", "Si 1.98 0.25 -4.72", "N 4.77 -4.72 -3.30"]}, "run_times": ["the ground state of a slab in VASP, in PBEsol and then r²SCAN and then HSE06, with its answer to a field (148 atoms): 1,592 s on 16 vCPUs (AMD EPYC).", "a core hole of a slab in VASP, in PBEsol and then r²SCAN and then HSE06, 10 runs (148 atoms): 617 to 1,016 s each on 16 vCPUs (AMD EPYC, Intel Xeon)."]}